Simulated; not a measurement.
{"step": "Zr(C2H5)Cl3* → ZrCl3* + C2H5*", "face": "D0₂₃-ZrAl₃(110)", "about": "Part of a network of reactions for the thermal atomic layer deposition of ZrAl3 on itself. The slab was cut from the crystal at rev-vdW-DF2's lattice (a = 4.007, c = 17.296 Å), and is 8.6 Å thick, with its lowest 57% of atoms held and Al outermost. In rev-vdW-DF2 it had the lowest surface energy of 26 endings of 5 low-index faces that aren't polar, each in its smallest cell, at chemical potentials midway between those of the film's equilibria with its two neighbouring solids. In rev-vdW-DF2's tests of this slab with Cl, CO and an adatom, a finer k-mesh than the energies' moved an energy of adsorption by up to 0.03 eV (1.9%), a wider cell (where the site was the same) by 0.01 eV (0.7%), and more held layers by 0.05 eV (3.6%), where the percentages are of those energies' mean size. The film is taken to be this form of the crystal, though it may grow in another, or be amorphous.", "method": "Plane-wave PAW DFT in our DFT code. rev-vdW-DF2 made the structures and vibrations, from starts that learned potentials proposed, and r²SCAN+rVV10, optB88-vdW and RPBE are single points on those structures. optB88-vdW is close kin to rev-vdW-DF2, so their agreement shows little, and RPBE has no dispersion, so it binds large fragments too weakly. A star marks what is adsorbed. Each fragment is alone in its cell on a clean face, where a film that grows is crowded and rough. Energies are electronic, with no zero-point energy unless they say so. The slab is Al66Zr18, with its lowest 48 atoms held, in a cell of 1.47 nm² by 25 Å, with a dipole correction. Its k-mesh is 2×2 shifted for structures and 3×3 shifted for energies, which are extrapolated from a Gaussian smearing of 0.2 eV. Each energy had a search for lower electronic states. rev-vdW-DF2's also tested for a magnet, and the other methods have spin only where it found one. Wavenumbers are with the slab held still, so by the reduced mass the stretch of a bond to one of its atoms is too low, by up to about half where that atom is much the lighter. Reactants and products are each at their lowest found, and apart, from runs that aren't among those timed here. Atoms count as bonded within 1.22 times the sum of their covalent radii plus 0.1 Å, and hollows of different stacking aren't told apart.", "search": "The learned potential PET-MAD began 18 scans and 40 guesses with the bonds half made, and refined the lowest, which it also tried at 24 other places. Another learned potential climbed from 32 copies of the lowest tops. DFT tried 4 of the lowest paths, and a lower one may exist. Moves between sites and conformers are taken to be faster than the step. One calculator jumped between all these structures, which is the likely cause of any warning on its trajectory's energy.", "known_errors": ["Against 15 barriers of small molecules on Ru, Rh, Ir and NiAl, derived from measurements (three are those of functionals that match molecular beams, one of them RPBE), the mean absolute error was 0.41 eV (46% of the mean size) in rev-vdW-DF2, 0.50 (55%) in r²SCAN+rVV10, 0.35 (39%) in optB88-vdW and 0.16 (18%) in RPBE. On average rev-vdW-DF2 put the 7 from the gas 0.56 eV (77%) too low, the 5 splittings on the surface 0.29 eV (31%) too low and the 3 recombinations 0.28 eV (22%) too high. In rev-vdW-DF2, 29 differences between them of over 0.2 eV (0.87 on average) were 58% off, and 86% had the right sign. So rev-vdW-DF2 missed our pass mark (0.2 eV and 25%, with differences under 50% off and 85% right in sign). RPBE met it. Trends between faces are barely tested. No measured case had a halogen, a precursor or a large ligand, or was on Mo or a silicide.", "In all 26 whole reactions that were checked against tabulated enthalpies (of metal halides, carbonyls and RuO₄), all four methods put the way from the gaseous precursor to the film too far uphill, by a mean 1.6 to 1.9 eV a molecule (47% to 57% of the mean size). Their spread doesn't show this error, and how it's shared among the steps is unknown.", "A random 162 steps were searched again on PET-MAD alone, about three times as hard and from another seed. In rev-vdW-DF2 its top was over 0.1 eV lower (about 14% of a typical barrier) in 24, and that much higher in 11. Only 10 of the lower ones were converged saddles that lead to the products, and those were at most 0.5 eV lower.", "As a test of the program alone, VASP made r²SCAN+rVV10 single points on the same structures for 1099 steps of smaller fragments without spin. Its barriers differed from our DFT code's by a mean 0.004 eV (0.6% of their mean size), and by at most 0.03."], "outcome": "The top is a saddle that was converged on DFT's forces, with a negative curvature along its mode. DFT relaxations from its two sides gave the structures before and after it. Those could stop at 0.05 eV/Å, so either may be a shelf and no true minimum.", "top_above_the_reactants_eV": {"rev-vdW-DF2": 0.63, "r²SCAN+rVV10": 0.67, "optB88-vdW": 0.63, "RPBE": 0.44, "range": "0.23 eV, 39% of their mean size (0.04 eV without RPBE)"}, "reaction_energy_eV": {"rev-vdW-DF2": 0.44, "r²SCAN+rVV10": 0.56, "optB88-vdW": 0.41, "RPBE": 0.17, "range": "0.39 eV, 99% of their mean size (0.15 eV without RPBE)", "signs": "agree"}, "rates": {"about": "By transition-state theory, at kT/h over the highest in free energy of the top and the two sides, with no tunnelling, diffusion or count of equivalent paths. Where two fragments meet, a constant is per site, and is to be multiplied by both coverages. The adsorbate's atoms vibrate harmonically on a rigid slab, with imaginary modes and those under 50 cm⁻¹ raised to that, which understates the entropy of what is loosely bound.", "°C": [200, 300, 400], "forward": {"rev-vdW-DF2_zero_point_change_to_the_top_eV": -0.05, "rev-vdW-DF2_prefactor_over_the_top_at_300_°C_per_s": "8.1e+13", "log10_rate_constant_per_s": {"rev-vdW-DF2": [7.7, 8.9, 9.7], "r²SCAN+rVV10": [7.2, 8.4, 9.3], "optB88-vdW": [7.6, 8.8, 9.6], "RPBE": [9.7, 10.5, 11.1], "range": [2.5, 2.1, 1.8], "range_without_RPBE": [0.5, 0.5, 0.4]}}, "backward": {"rev-vdW-DF2_zero_point_change_to_the_top_eV": -0.04, "rev-vdW-DF2_prefactor_over_the_top_at_300_°C_per_s": "3.0e+12", "log10_rate_constant_per_s": {"rev-vdW-DF2": [10.8, 11.1, 11.4], "r²SCAN+rVV10": [11.6, 11.8, 11.9], "optB88-vdW": [10.5, 10.9, 11.1], "RPBE": [9.9, 10.4, 10.7], "range": [1.7, 1.4, 1.2], "range_without_RPBE": [1.1, 0.9, 0.8]}}}, "in_rev-vdW-DF2": {"apart": {"Zr(C2H5)Cl3*": "Zr to 4 Al and 1 Zr; C to 1 Al; Cl to 1 Al (×3)", "ZrCl3*": "Zr to 4 Al and 1 Zr; Cl to 1 Al (×3)", "C2H5*": "C to 1 Al"}, "along_the_path": {"before": {"eV_against_the_top_on_the_structures_mesh": -0.63, "parting_Zr1–C2_Å": 2.51, "bonded": "Zr to 4 Al and 1 Zr; C to 1 Al; Cl to 1 Al (×3)"}, "top": {"eV_against_the_top_on_the_structures_mesh": 0.0, "parting_Zr1–C2_Å": 4.01, "bonded": "Zr to 4 Al and 1 Zr; C to 2 Al; Cl to 1 Al (×2)"}, "after": {"eV_against_the_top_on_the_structures_mesh": -0.11, "parting_Zr1–C2_Å": 4.74, "bonded": "Zr to 4 Al and 1 Zr; C to 1 Al; Cl to 1 Al (×2)"}}, "at_the_top": {"bonds_to_the_slab_Å": {"Zr1–Zr(s)": [3.03], "Zr1–Al(s)": [3.04, 3.15, 3.17, 3.38], "C2–Al(s)": [2.23, 2.24], "Cl9–Al(s)": [2.57], "Cl10–Al(s)": [2.52]}, "own_bonds_Å": {"C2–C5": 1.53, "Zr1–Cl9": 2.44, "Zr1–Cl10": 2.48, "Zr1–Cl11": 2.39}, "bader_charge_e": -1.43, "bader_charges_e": {"Zr1": 1.5, "C2": -0.84, "C5": 0.03, "Cl9": -0.72, "Cl10": -0.74, "Cl11": -0.64}, "work_function_eV": {"clean": 4.21, "with_it": 4.14}, "d_band_centre_of_the_bonded_atoms_when_clean_eV": 1.24, "largest_move_of_a_slab_atom_Å": 0.2, "wavenumbers_cm-1": "65i 39 48 53 66 77 93 107 112 121 135 147 172 222 285 311 324 335 347 848 927 982 1147 1179 1331 1361 1434 1435 2811 2861 2924 2986 2992", "structure_Å": "Zr1 0.00 0.00 1.61; C2 0.24 4.00 1.74; H3 0.13 2.98 2.17; H4 1.29 4.18 2.08; C5 -0.72 4.96 2.45; H6 -0.58 5.99 2.10; H7 -1.77 4.68 2.25; H8 -0.57 4.94 3.54; Cl9 0.18 -2.34 2.29; Cl10 -2.18 0.70 2.55; Cl11 1.98 0.93 2.56; Zr(s) -0.13 0.35 -1.40; Al(s) -0.65 2.91 0.00; Al(s) -2.61 0.87 0.07; Al(s) 2.52 -0.19 -0.30; Al(s) 0.47 -2.34 -0.26; Al(s) 1.31 4.85 -0.01"}}, "run_times": ["a search for a fragment's poses with the learned potential PET-MAD (95 atoms): 894 s on 16 vCPUs (AMD EPYC).", "a search for a step's saddles with the learned potential PET-MAD (95 atoms): 1,241 s on 16 vCPUs (AMD EPYC).", "rev-vdW-DF2 search for a saddle and its ends in our DFT code, with the learned potential PET-MAD choosing the steps, 2 runs (95 atoms): 724 to 882 s each on 16 vCPUs (AMD EPYC, Intel Xeon).", "rev-vdW-DF2 relaxation of a slab in our DFT code (84 atoms): 34 s on 16 vCPUs (Intel Xeon).", "rev-vdW-DF2 single point on a slab in our DFT code, with a search for lower electronic states, 3 runs (84 to 95 atoms): 63 to 430 s each on 16 vCPUs (AMD EPYC, Intel Xeon).", "r²SCAN+rVV10 single point on a slab in our DFT code, with a search for lower electronic states, 2 runs (84 to 95 atoms): 99 to 261 s each on 16 vCPUs (AMD EPYC, Intel Xeon).", "optB88-vdW single point on a slab in our DFT code, with a search for lower electronic states, 2 runs (84 to 95 atoms): 34 to 56 s each on 16 vCPUs (AMD EPYC).", "RPBE single point on a slab in our DFT code, with a search for lower electronic states, 2 runs (84 to 95 atoms): 31 to 38 s each on 16 vCPUs (AMD EPYC).", "searches for saddles and their ends with a learned potential, and not DFT (95 atoms): 36 s on one shared H100.", "rev-vdW-DF2 force constants of an adsorbate by finite differences in our DFT code, 2 runs (95 atoms): 386 to 1,939 s each on 16 vCPUs (AMD EPYC, Intel Xeon)."]}